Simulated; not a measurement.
{"formula": "Sc3RuZn2", "space_group": "P4/mmm", "property": "Mössbauer parameters", "of": {"nucleus": "99Ru"}, "method": {"name": "r²SCAN", "program": "dft", "known_error": "In our tests its isomer shifts missed 11 measured ones by 0.06 mm/s on average, of a range of 1.9."}, "notes": ["The parameters are for atoms at rest. Velocities are for the γ ray of 89.4 keV. The coupling is eQVzz, for the excited level's tabulated quadrupole moment Q of +231 mb (Stone, IAEA, INDC(NDS)-0833, 2021).", "The isomer shift is against Ru metal, from the density at the nucleus by a straight line that is fitted to the measured shifts of 11 sites. Four of those are complex ions, which we calculated in salts of our own choice. We haven't compared this nucleus's calculated couplings with measured ones."], "structure": {"cell": {"a": 3.282, "c": 9.913}, "sites": [["Sc", "1a", 0, 0, 0], ["Sc", "2g", 0, 0, 0.3475], ["Ru", "1d", 0.5, 0.5, 0.5], ["Zn", "2h", 0.5, 0.5, 0.173]], "relaxed_in": "r²SCAN", "starting_structure": "a calculated one from the Alexandria database"}, "values": {"sites": {"Ru": {"isomer_shift_mm_per_s": -0.05, "quadrupole_coupling_mm_per_s": 0.37, "Vzz_1e21_V_per_m2": 4.84, "asymmetry": 0, "Vzz_axis": "along c"}}}, "ground_state": {"method": "r²SCAN", "program": "dft", "energy_above_hull_meV_per_atom": 0, "magnetic_order": "none"}, "notes_on_the_results": {"notes": ["By Löwdin's projections, Ru's d orbitals hold 7.59 electrons, and dxy + dx²−y² − (dxz + dyz)/2 − dz² is −0.05, with z along the axis of Vzz. These counts move charge from anions to cations, so they compare only between sites with like neighbours, and to about 0.03 electron. A positive imbalance makes Vzz more positive, but uneven p orbitals, which aren't counted, often outweigh it."]}, "run_times": {"this_property": ["r²SCAN single point with electric field gradients (6 atoms, 3,888 k-points): 13 s on 16 vCPUs (AMD EPYC).", "r²SCAN single point with electric field gradients (6 atoms, 1,800 k-points): 18 s on 4 vCPUs (AMD EPYC).", "r²SCAN single point (6 atoms, 864 k-points): 12 s on 4 vCPUs (AMD EPYC).", "Together these used 5.5 vCPU-minutes."]}}